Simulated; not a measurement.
{"formula": "BaCa2LaAg4", "space_group": "R-3m", "property": "relaxed structure and formation energy", "method": {"name": "r²SCAN", "program": "dft", "known_error": "On alloys and other crystals with few anions or none in our tests, it missed measured formation enthalpies by 0.05 eV per atom and volumes by 1.5% on average. Its competing phases and elements may have used any of our builds. Put on one zero, their energies agreed within 0.13 meV per atom in nine of ten, but about one magnetic run in fifty ended in another state."}, "notes": ["A learned potential took the relaxation's first steps, and DFT finished it. No distortion of lower symmetry was looked for, except any that an order of spins or orbitals brings, so the crystal may be unstable against one.", "The hull is built from a list of measured and predicted phases of these elements, in the same method. Most of those were relaxed by a learned potential and then loosely by DFT, which in a few left the potential's cell as it was.", "In our tests the cohesive energies of 22 transition metals missed by 0.4 eV per atom on average, and a compound carries its elements' errors in proportion.", "The states at the Fermi level are averaged over about 0.1 eV.", "A label such as Ag1 counts that element's sites, in the structure's order.", "Our list of phases has no other structure of this formula, so none was compared."], "structure": {"cell": {"a": 5.364, "c": 27.159}, "sites": [["Ba", "3a", 0, 0, 0], ["Ca", "6c", 0, 0, 0.2468], ["La", "3b", 0, 0, 0.5], ["Ag", "6c", 0, 0, 0.1283], ["Ag", "6c", 0, 0, 0.3845]], "relaxed_in": "r²SCAN", "before_relaxation": {"source": "a calculated one from the Alexandria database", "space_group": "R-3m", "cell": {"a": 5.41, "c": 27.149}, "sites": [["Ba", "3a", 0, 0, 0], ["Ca", "6c", 0, 0, 0.2477], ["La", "3b", 0, 0, 0.5], ["Ag", "6c", 0, 0, 0.1292], ["Ag", "6c", 0, 0, 0.3836]]}}, "values": {"formation_energy_eV_per_atom": -0.256, "energy_above_hull_meV_per_atom": 38, "cohesive_energy_eV_per_atom": 2.96, "band_gap_eV": 0.0, "states_at_fermi_level_per_eV_per_atom": 0.61, "unenhanced_sommerfeld_coefficient_mJ_per_K2_per_mol_of_atoms": 1.44, "density_g_per_cm3": 5.8, "volume_Å3_per_atom": 28.2, "magnetic_order": "none", "dimensions_of_bonding": 3, "is_polar": false, "nearest_neighbours_Å": {"La–Ag": 3.14, "Ca–Ag": 3.22, "Ba–Ag": 3.39}, "neighbours": {"Ba": "8 Ag (6 at 3.39 and 2 at 3.48 Å) and 6 Ca at 3.89 Å", "Ca": "8 Ag (7 at 3.22 to 3.30 and 1 at 3.74 Å), 3 La at 3.79 Å and 3 Ba at 3.89 Å", "La": "8 Ag (2 at 3.14 and 6 at 3.27 Å) and 6 Ca at 3.79 Å", "Ag1": "4 Ca (1 at 3.22 and 3 at 3.30 Å), 3 La at 3.27 Å, 1 Ba at 3.48 Å and 6 Ag (3 at 3.73 and 3 at 3.74 Å)", "Ag2": "1 La at 3.14 Å, 4 Ca (3 at 3.24 and 1 at 3.74 Å), 3 Ba at 3.39 Å and 3 Ag at 3.74 Å"}, "lowest_mixture_of_other_formulas": [{"formula": "CaLaAg2", "space_group": "Fm-3m", "share_of_atoms": 0.5, "formation_energy_eV_per_atom": -0.302, "structure_is_from": "the Materials Project"}, {"formula": "BaAg", "space_group": "Pnma", "share_of_atoms": 0.25, "formation_energy_eV_per_atom": -0.267, "structure_is_from": "the Materials Project"}, {"formula": "CaAg", "space_group": "Cmcm", "share_of_atoms": 0.25, "formation_energy_eV_per_atom": -0.306, "structure_is_from": "the Materials Project"}], "energy_above_that_mixture_meV_per_atom": 38}, "notes_on_the_results": {"notes": ["The formation energy is relative to bcc Ba, fcc Ca, double hcp La and fcc Ag.", "No lower state came from starting with parallel spins."]}, "run_times": {"relaxation_and_ground_state": ["The learned potential PET-MAD, first guess at the structure, which DFT may not use (8 atoms): 8 s on 4 vCPUs (AMD EPYC).", "r²SCAN single point, 5 runs (8 atoms): from 9 s (49 k-points, spin-polarised) to 18 s (196 k-points, spin-polarised, light settings) on 4 vCPUs, summing to 62 s.", "r²SCAN relaxation (8 atoms, 196 k-points, 6 steps): 14 s on 16 vCPUs (Intel Xeon).", "r²SCAN single point with band energies (8 atoms, 242 k-points, bands at 98 k-points): 11 s on 16 vCPUs (Intel Xeon).", "Together these used 11 vCPU-minutes."]}}